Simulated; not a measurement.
{"formula": "Ti5Ge3", "space_group": "P6_3/mcm", "property": "dilute substitutional solute", "of": {"solute": "La"}, "method": {"name": "r²SCAN supercell, relaxed in a fixed cell and corrected for its strain", "program": "dft", "known_error": "In pure non-magnetic metals, plain r²SCAN missed 22 measured heats of solution by 0.13 eV on average and up to 0.5, 32 changes of volume by 0.6 Å³ and up to 3.8, with transition metals' the worst, and 18 bindings with a vacancy by 0.07 eV and up to 0.2, and all three heats at saturation were 0.3 to 0.7 eV too high; no compound was checked."}, "notes": ["Those differ slightly, which adds to the error of any difference between the runs, and can by itself fail a check.", "One atom of La took the place of one of Ti or Ge in a supercell of 96 atoms that repeats every 10.4 Å, and the atoms were relaxed in the fixed cell. Each of three unlike sites was calculated.", "An element's sites are numbered in the order in which the structure lists them."], "structure": {"cell": {"a": 7.55, "c": 5.194}, "sites": [["Ti", "4d", "1/3", "2/3", 0], ["Ti", "6g", 0.251, 0, 0.25], ["Ge", "6g", 0.6109, 0, 0.25]], "relaxed_in": "r²SCAN", "starting_structure": "a measured one from the Crystallography Open Database"}, "values": {"replaces": "Ti", "site": ["Ti", "6g", 0.251, 0, 0.25], "heat_of_solution_from_its_element_eV": 1.08, "chemical_potential_of_the_replaced_atom_for_that_heat_from_its_element_eV": -0.82, "heat_of_solution_at_saturation_eV": 2.11, "change_of_volume_Å3_per_solute_atom": 17.1}, "ground_state": {"method": "r²SCAN", "program": "dft", "energy_above_hull_meV_per_atom": 0, "magnetic_order": "none"}, "notes_on_the_results": {"notes": ["Its heat of solution on Ti2 is 1.08 eV, counted from double hcp La (space group P6_3/mmc). That is for the growth of the host that favours the solute most, with a chemical potential, counted from the element at 0 K, of −0.82 eV for Ti, in equilibrium with solid Ti₅Ge₄ from the Materials Project. The heat would be 3.01 eV on Ti1 and 3.35 eV on Ge, in the growth that favours each. So those differences needn't be site preferences. The La prefers the site of Ti2 to that of Ge by 3.58 eV where the host is grown poorest in Ti, and the site of Ti2 to that of Ge by 1.48 eV where it is poorest in Ge. At saturation the heat on Ti2 is 2.11 eV, with chemical potentials, counted from the elements at 0 K, of −0.25 eV for La and −0.04 eV for Ti, in equilibrium with solid Ti₂Ge from Alexandria and solid La₄Ge₃ (structure by analogy). That heat depends on how stable solid Ti₂Ge and solid La₄Ge₃ really are, for which only a predicted structure was used. The higher the heat at saturation, the less dissolves.", "With the La on Ti2, relaxing moves the nearest atoms: 5 Ge by between 0.01 Å inwards and 0.24 Å outwards. The La ends 0.36 Å off the site, and as nearest neighbours has 5 Ge at 2.79 to 3.07 Å and 6 Ti at 3.11 to 3.23 Å. By the cell's stress and the host's bulk modulus, each atom of La would swell the crystal by 17.1 Å³, or 107% of a mean atom's volume. For the fixed cell's strain, 0.06 eV has been taken off its energy there. For a large misfit, larger cells changed the heats by up to 0.2 eV in our three tests, and may change them by more. This state has no moments, and no run started with one on the solute.", "On Ti1 the La would change the volume by +19.4 Å³, and has 2 Ti at 2.63 Å and 6 Ge at 2.85 Å. On Ge it would change the volume by +13.1 Å³, and has 9 Ti at 2.55 to 3.19 Å and 2 Ge at 3.12 Å.", "No site between the atoms was calculated. Each cell was relaxed again after the La had been pushed 0.3 Å off its place, so that no symmetry could hold it. That relaxation didn't finish for the lone La on Ge. A lower form may still have been missed. Zero-point motion and the entropy of vibrations are left out."]}, "run_times": {"this_property": ["Choice of a supercell: 2 s on 16 vCPUs (AMD EPYC).", "r²SCAN single point (16 atoms, 900 k-points): 51 s on 4 vCPUs (Intel Xeon).", "r²SCAN single point, 7 runs: from 14 s (16 atoms, 900 k-points) to 7.9 min (96 atoms, 150 k-points) on 16 vCPUs (AMD EPYC), summing to 28 min.", "r²SCAN relaxation in a fixed cell, 9 runs (96 atoms, 12 k-points): from 87 s (4 steps) to 16 min (spin-polarised, 8 steps) on 16 vCPUs (AMD EPYC), summing to 34 min.", "r²SCAN single point (96 atoms, 150 k-points, spin-polarised): 3.4 h on 32 vCPUs (AMD EPYC).", "r²SCAN relaxation in a fixed cell, unfinished (96 atoms, 12 k-points, spin-polarised): 5.0 h on 16 vCPUs (AMD EPYC).", "Together these used 204 vCPU-hours.", "Its runs, timed or not, include those on the perfect crystal, but not any shared ones behind its elements' energies and its competing phases."]}}